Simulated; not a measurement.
{"formula": "BaAu3Al", "space_group": "Immm", "property": "electric field gradients and quadrupole couplings", "method": {"name": "r²SCAN", "program": "dft", "known_error": "These runs use's own PAW data, which differ from the ground state's."}, "notes": ["The gradients are for atoms at rest. Vzz is the tensor's principal value of largest size. A coupling is the size of eQVzz/h, for the isotope's tabulated quadrupole moment Q (Stone, IAEA, INDC(NDS)-0833, 2021). A site's number counts its element's sites in the structure's order.", "Spin–orbit coupling is left out, which can move the gradients at and beside Au. In our tests it moved some heavy elements' by next to nothing, and Bi's in Bi₂Se₃ by over half."], "caution": "Some of these results are doubtful; see the notes after them.", "structure": {"cell": {"a": 6.932, "b": 8.216, "c": 8.633}, "sites": [["Ba", "4i", 0, 0, 0.2712], ["Au", "4j", 0.5, 0, 0.2482], ["Au", "8n", 0.3006, 0.1776, 0], ["Al", "4g", 0, 0.3374, 0]], "relaxed_in": "r²SCAN", "starting_structure": "a calculated one from the Alexandria database"}, "values": {"sites": {"Ba": {"Vzz_1e21_V_per_m2": 5.32, "asymmetry": 0.08, "isotope": "137Ba", "quadrupole_coupling_size_MHz": 30.4, "highest_NQR_line_MHz": 15.2}, "Au1": {"Vzz_1e21_V_per_m2": -21.5, "asymmetry": 0.92, "Vzz_axis": "along c", "isotope": "197Au", "quadrupole_coupling_size_MHz": 284, "highest_NQR_line_MHz": 161}, "Au2": {"Vzz_1e21_V_per_m2": -28.2, "asymmetry": 0.14, "Vzz_axis": "towards a neighbouring Al", "isotope": "197Au", "quadrupole_coupling_size_MHz": 373, "highest_NQR_line_MHz": 187}, "Al": {"Vzz_1e21_V_per_m2": 1.32, "asymmetry": 0.12, "isotope": "27Al", "quadrupole_coupling_size_MHz": 4.68, "highest_NQR_line_MHz": 1.4}}}, "ground_state": {"method": "r²SCAN", "program": "dft", "energy_above_hull_meV_per_atom": 61, "magnetic_order": "none"}, "notes_on_the_results": {"notes": ["By Löwdin's projections in the DFT code, Au1's d orbitals hold 9.69 electrons, and dxy + dx²−y² − (dxz + dyz)/2 − dz² is +0.07, with z along the axis of Vzz; Au2's d orbitals hold 9.71 electrons, and dxy + dx²−y² − (dxz + dyz)/2 − dz² is +0.07, with z along the axis of Vzz. These counts move charge from anions to cations, so they compare only between sites with like neighbours, and to about 0.03 electron. A positive imbalance makes Vzz more positive, but uneven p orbitals, which aren't counted, often outweigh it.", "The gradient at Au1 and Au2 is less sure than the known error says. Those of linear gold(I) were 11 to 38% too small, and those of square-planar gold(III) up to 1.9 mm/s off, most of all where the measured one is near zero.", "At Ba and Al, a coarser mesh of k-points may change the gradient by up to a quarter, or by 0.04 × 10²¹ V/m² where it is small.", "Where the asymmetry is near 1, Vzz's sign and axis say little."]}, "run_times": {"this_property": ["r²SCAN single point with electric field gradients (10 atoms, 12×12×12 k-mesh): 83 s on 4 vCPUs (Intel Xeon).", "r²SCAN single point with electric field gradients on a coarser k-mesh as a check (10 atoms, 9×9×9 k-mesh): 61 s on 4 vCPUs (Intel Xeon).", "r²SCAN single point (10 atoms, 7×7×7 k-mesh): 35 s on 4 vCPUs (AMD EPYC).", "Together these used 12 vCPU-minutes."]}}